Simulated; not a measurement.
{"formula": "CaGe(PO4)2", "space_group": "C2/c", "property": "phonon spectrum", "method": {"name": "harmonic phonons by finite displacements in r²SCAN", "program": "The DFT code for the forces and phonopy 4.13 for the interpolation, with our own scripts for the force constants and sums", "known_error": "In our tests of r²SCAN on insulators without moments, the highest optical frequency at Γ, without any longitudinal shift, was typically 1.3% from the measured one (91 crystals) and the entropy at 298 K 1.2% (62), with nine in ten within about 6 and 4%, but one soft polar mode was 30% too low."}, "notes": ["The force constants are from frozen waves at 12 distinct wavevectors, on a superlattice that is at least 15 Å across.", "The LO–TO splitting is from Born charges and ε∞ found by perturbation theory with r²SCAN.", "The optical frequencies at Γ are without the shift of the longitudinal modes.", "The sums over the modes are given whether or not the crystal survives to each temperature, and leave out anharmonicity and thermal expansion.", "An instability between the calculated wavevectors could be missed, as could a weak one to a uniform strain.", "The Debye temperature is that of a Debye spectrum with the same mean frequency, and can lie far from the usual one, which rests on the sound waves.", "The dispersion's lines are in the reciprocal axes of the conventional cell, and run from Γ up to the wave that doubles the primitive cell. A point with * is interpolated, which is least sure for the lowest branches, and can make a real mode imaginary. At ζ = 0 the longitudinal modes have their shift for that direction.", "Wavevectors q are in the reciprocal axes of the conventional cell.", "The remaining notes are on the crystal's structure and ground state.", "The gap in r²SCAN is typically 20 to 30% too narrow, by our tests."], "structure": {"cell": {"a": 15.698, "b": 5.082, "c": 7.781, "beta": 116.88}, "sites": [["Ca", "4e", 0, 0.6701, 0.25], ["Ge", "4c", 0.25, 0.25, 0], ["P", "8f", 0.1423, 0.2364, 0.256], ["O", "8f", 0.0444, 0.2777, 0.0925], ["O", "8f", 0.1432, 0.0296, 0.8577], ["O", "8f", 0.1611, 0.4659, 0.4027], ["O", "8f", 0.2258, 0.2289, 0.2067]], "relaxed_in": "r²SCAN", "starting_structure": "a measured one from the Crystallography Open Database"}, "values": {"has_imaginary_modes": false, "highest_frequency_cm-1": 1237, "optical_frequencies_at_gamma_cm-1": [99, 125, 132, 140, 143, 151, 159, 177, 178, 191, 196, 197, 213, 214, 219, 219, 243, 250, 254, 262, 269, 286, 292, 294, 303, 318, 318, 321, 335, 341, 385, 402, 428, 436, 440, 454, 465, 468, 502, 508, 518, 546, 548, 549, 565, 570, 581, 582, 584, 651, 672, 675, 706, 918, 924, 944, 950, 963, 972, 988, 998, 1055, 1079, 1081, 1144, 1159, 1168, 1179, 1217], "highest_longitudinal_frequency_at_gamma_cm-1": 1237, "frequencies_at_zone_boundary_cm-1": {"q = (1, 0, 0)": [62, 84, 101, 105, 112, 119, 121, 137, 149, 155, 172, 174, 177, 186, 195, 199, 224, 226, 228, 235, 248, 252, 275, 284, 287, 294, 299, 300, 318, 332, 338, 341, 346, 383, 398, 433, 437, 451, 460, 468, 481, 499, 502, 518, 545, 547, 551, 560, 567, 578, 583, 592, 665, 672, 698, 708, 918, 924, 944, 950, 962, 975, 986, 1002, 1054, 1081, 1085, 1139, 1180, 1184, 1220, 1233], "q = (0, 0, 1/2)": [75, 75, 91, 91, 128, 128, 143, 143, 151, 151, 170, 170, 183, 183, 201, 201, 221, 221, 234, 234, 251, 251, 270, 270, 279, 279, 307, 307, 316, 316, 350, 350, 379, 379, 392, 392, 446, 446, 463, 463, 493, 493, 513, 513, 546, 546, 566, 566, 577, 577, 590, 590, 663, 663, 692, 692, 921, 921, 947, 947, 983, 983, 996, 996, 1063, 1063, 1138, 1138, 1181, 1181, 1202, 1202], "q = (1, 0, 1/2)": [84, 84, 92, 92, 117, 117, 131, 131, 160, 160, 174, 174, 189, 189, 197, 197, 228, 228, 240, 240, 250, 250, 276, 276, 287, 287, 299, 299, 314, 314, 343, 343, 377, 377, 392, 392, 444, 444, 470, 470, 480, 480, 514, 514, 545, 545, 566, 566, 574, 574, 584, 584, 681, 681, 688, 688, 921, 921, 947, 947, 987, 987, 992, 992, 1067, 1067, 1115, 1115, 1201, 1201, 1204, 1204], "q = (1/2, 1/2, 0)": [93, 112, 123, 141, 142, 145, 152, 157, 174, 182, 186, 190, 191, 192, 218, 225, 229, 230, 244, 244, 262, 265, 284, 286, 289, 293, 317, 325, 327, 331, 334, 339, 370, 371, 401, 401, 428, 428, 436, 441, 488, 490, 502, 503, 536, 537, 568, 570, 582, 587, 599, 601, 663, 663, 684, 684, 943, 943, 949, 950, 995, 997, 1016, 1018, 1067, 1071, 1116, 1127, 1160, 1184, 1188, 1195], "q = (1/2, 1/2, 1/2)": [98, 110, 121, 130, 139, 143, 151, 159, 162, 163, 181, 186, 201, 202, 210, 216, 238, 240, 250, 254, 257, 275, 287, 294, 301, 308, 311, 317, 324, 329, 331, 337, 351, 353, 400, 402, 418, 422, 452, 455, 494, 496, 498, 501, 541, 542, 564, 567, 575, 584, 600, 604, 657, 669, 682, 687, 936, 938, 951, 955, 994, 1002, 1002, 1003, 1077, 1081, 1109, 1133, 1163, 1181, 1184, 1197]}, "dispersion_cm-1": {"(ζ, 0, 0)": {"ζ = 0": [0, 0, 0, 99, 125, 132, 140, 143, 151, 159, 177, 178, 191, 196, 197, 214, 219, 219, 236, 243, 250, 262, 269, 286, 287, 292, 299, 303, 318, 321, 326, 336, 341, 385, 402, 431, 436, 440, 465, 468, 479, 502, 508, 518, 546, 549, 550, 565, 570, 581, 582, 585, 651, 675, 706, 706, 918, 924, 944, 951, 963, 974, 988, 998, 1055, 1079, 1081, 1159, 1168, 1179, 1217, 1235], "ζ = 1/2*": [40, 53, 67, 102, 119, 131, 134, 135, 149, 161, 165, 177, 183, 191, 203, 207, 222, 223, 231, 235, 250, 258, 271, 286, 287, 294, 299, 301, 317, 331, 332, 336, 344, 384, 400, 432, 436, 444, 464, 468, 480, 502, 504, 518, 546, 548, 551, 565, 566, 579, 583, 589, 657, 673, 703, 708, 916, 924, 946, 950, 963, 975, 987, 1000, 1055, 1081, 1082, 1148, 1177, 1181, 1218, 1234], "ζ = 1": [62, 84, 101, 105, 112, 119, 121, 137, 149, 155, 172, 174, 177, 186, 195, 199, 224, 226, 228, 235, 248, 252, 275, 284, 287, 294, 299, 300, 318, 332, 338, 341, 346, 383, 398, 433, 437, 451, 460, 468, 481, 499, 502, 518, 545, 547, 551, 560, 567, 578, 583, 592, 665, 672, 698, 708, 918, 924, 944, 950, 962, 975, 986, 1002, 1054, 1081, 1085, 1139, 1180, 1184, 1220, 1233]}, "(0, ζ, 0)": {"ζ = 0": [0, 0, 0, 99, 125, 132, 140, 145, 159, 160, 178, 181, 191, 196, 197, 213, 214, 219, 220, 243, 250, 254, 267, 269, 286, 292, 294, 318, 318, 321, 335, 341, 383, 402, 416, 428, 436, 440, 454, 468, 468, 502, 515, 518, 546, 548, 550, 565, 570, 582, 584, 584, 651, 672, 675, 706, 918, 924, 950, 963, 972, 988, 998, 1055, 1071, 1081, 1101, 1144, 1166, 1168, 1179, 1217], "ζ = 1/2*": [100, 101, 124, 136, 145, 146, 149, 167, 169, 183, 186, 188, 189, 193, 219, 225, 232, 236, 238, 245, 259, 263, 284, 285, 288, 297, 317, 326, 326, 332, 335, 337, 369, 371, 400, 401, 427, 429, 436, 442, 487, 491, 502, 503, 536, 537, 567, 571, 580, 593, 594, 603, 660, 668, 678, 688, 943, 943, 949, 951, 993, 1002, 1008, 1024, 1068, 1071, 1116, 1129, 1158, 1182, 1192, 1193], "ζ = 1": [62, 84, 101, 105, 112, 119, 121, 137, 149, 155, 172, 174, 177, 186, 195, 199, 224, 226, 228, 235, 248, 252, 275, 284, 287, 294, 299, 300, 318, 332, 338, 341, 346, 383, 398, 433, 437, 451, 460, 468, 481, 499, 502, 518, 545, 547, 551, 560, 567, 578, 583, 592, 665, 672, 698, 708, 918, 924, 944, 950, 962, 975, 986, 1002, 1054, 1081, 1085, 1139, 1180, 1184, 1220, 1233]}, "(0, 0, ζ)": {"ζ = 0": [0, 0, 0, 99, 125, 132, 143, 150, 151, 159, 177, 178, 191, 197, 197, 214, 214, 219, 219, 243, 250, 262, 269, 275, 286, 292, 295, 303, 318, 321, 333, 341, 377, 385, 402, 429, 436, 440, 455, 465, 468, 502, 508, 523, 546, 549, 565, 570, 574, 581, 582, 590, 651, 675, 678, 706, 918, 924, 944, 950, 963, 988, 998, 999, 1055, 1079, 1129, 1159, 1168, 1179, 1190, 1217], "ζ = 1/4*": [39, 55, 80, 97, 114, 132, 139, 143, 150, 162, 163, 177, 186, 194, 203, 212, 216, 221, 225, 240, 248, 259, 269, 271, 282, 287, 299, 305, 312, 326, 338, 350, 367, 384, 397, 417, 440, 445, 456, 466, 476, 500, 509, 521, 546, 547, 565, 568, 576, 577, 587, 590, 655, 671, 681, 703, 918, 923, 946, 949, 970, 988, 997, 998, 1057, 1073, 1132, 1148, 1174, 1187, 1188, 1213], "ζ = 1/2": [75, 75, 91, 91, 128, 128, 143, 143, 151, 151, 170, 170, 183, 183, 201, 201, 221, 221, 234, 234, 251, 251, 270, 270, 279, 279, 307, 307, 316, 316, 350, 350, 379, 379, 392, 392, 446, 446, 463, 463, 493, 493, 513, 513, 546, 546, 566, 566, 577, 577, 590, 590, 663, 663, 692, 692, 921, 921, 947, 947, 983, 983, 996, 996, 1063, 1063, 1138, 1138, 1181, 1181, 1202, 1202]}}, "density_of_states": {"bin_width_cm-1": 100, "percent_of_modes": [3, 16, 17, 13, 10, 13, 6, 0, 0, 10, 5, 6, 1]}, "mean_frequency_cm-1": 506, "mean_frequency_by_element_cm-1": {"Ca": 183, "Ge": 286, "P": 655, "O": 537}, "debye_temperature_of_the_mean_frequency_K": 971, "widest_gap_cm-1": 208, "branch_groups": [{"branches": 44, "range_cm-1": [0, 525], "kinetic_energy_percent": {"O": 64, "Ca": 14, "Ge": 12, "P": 10}}, {"branches": 8, "range_cm-1": [536, 604], "kinetic_energy_percent": {"O": 72, "P": 25}}, {"branches": 4, "range_cm-1": [651, 708], "kinetic_energy_percent": {"O": 71, "P": 24}}, {"branches": 16, "range_cm-1": [916, 1237], "kinetic_energy_percent": {"O": 71, "P": 29}}], "zero_point_energy_meV_per_atom": 94.2, "vibrational_free_energy_meV_per_atom": {"50 K": 94, "100 K": 93, "200 K": 87, "298 K": 75, "600 K": 6, "1000 K": -135}, "vibrational_entropy_J_per_K_mol_atoms": {"50 K": 0.6, "100 K": 3.1, "200 K": 9.2, "298 K": 14.8, "600 K": 28.0, "1000 K": 39.6}, "isochoric_heat_capacity_J_per_K_mol_atoms": {"50 K": 1.7, "100 K": 5.8, "200 K": 12.1, "298 K": 16.0, "600 K": 21.4, "1000 K": 23.5}, "isochoric_specific_heat_at_298_K_J_per_g_K": 0.633, "mean_on_site_force_constant_N_per_m": {"Ca": 93, "Ge": 458, "P": 1033, "O": 370}, "rms_displacement_along_one_axis_at_298_K_Å": {"Ca": 0.091, "Ge": 0.061, "P": 0.062, "O": 0.083}, "rms_displacement_along_one_axis_at_0_K_Å": {"Ca": 0.051, "Ge": 0.034, "P": 0.038, "O": 0.055}, "rms_displacement_by_axis_at_298_K_Å": {"Ca": {"a": 0.086, "b": 0.097, "c": 0.096}, "Ge": {"a": 0.062, "b": 0.058, "c": 0.059}, "P": {"a": 0.068, "b": 0.056, "c": 0.063}, "O": {"a": 0.082, "b": 0.082, "c": 0.084}}}, "ground_state": {"method": "r²SCAN", "program": "dft", "energy_above_hull_meV_per_atom": 0, "magnetic_order": "none"}, "notes_on_the_results": {"notes": ["The zone's boundary is listed only where a wave doubles the cell. The softest mode there has 44% of its kinetic energy on O, 32% on Ge and 22% on P, and moves the atoms mostly along c."]}, "run_times": {"this_property": ["r²SCAN single point (24 atoms, 48 k-points): 17 s on 4 vCPUs (AMD EPYC).", "r²SCAN single point, 171 runs: from 8 s (24 atoms, 48 k-points) to 37 s (48 atoms, 24 k-points) on 16 vCPUs, summing to 51 min.", "r²SCAN single point, 165 runs: from 13 s (72 atoms, 16 k-points) to 63 s (144 atoms, 8 k-points) on 16 vCPUs, summing to 1.9 h.", "r²SCAN DFPT permittivity and Born charges with their ground state (24 atoms, 36 k-points, further k-points of its own for the field's response): 17 s on 16 vCPUs (AMD EPYC).", "phonopy, phonon spectrum and thermal properties from given force constants (24 atoms): 12 s on 4 vCPUs (AMD EPYC).", "phonopy, phonon density of states from given force constants (24 atoms): 6 s on 4 vCPUs (AMD EPYC).", "phonopy, phonon dispersion from given force constants (24 atoms): 2 s on 4 vCPUs (AMD EPYC).", "Together these used 44 vCPU-hours."]}}